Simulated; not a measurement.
{"formula": "CaAl2As2", "space_group": "R-3m", "property": "electronic permittivity and Born charges", "method": {"name": "HSE06 perturbation theory, with the ions held, on the structure from r²SCAN", "program": "dft", "known_error": "In our tests of HSE06 on 19 crystals without moments, the electronic permittivity was typically 2% from the measured one, and at worst 35% too low."}, "notes": ["The indices and the reflectance, at normal incidence, hold well below the gap and above the vibrations, and the polarisability is by Clausius and Mossotti's relation. A single permittivity is a mean over directions, and the single index and the reflectance follow from the mean electronic permittivity. The principal indices are listed lowest first, and the birefringence is their spread.", "Tensors have x along a and y in the plane of a and b, and a Born tensor is that of the atom at its site's listed position, with a row for each direction of the field.", "The structure's stability wasn't tested in HSE06."], "caution": "Some of these results are doubtful; see the notes after them.", "structure": {"cell": {"a": 3.976, "c": 25.49}, "sites": [["Ca", "3a", 0, 0, 0], ["Al", "6c", 0, 0, 0.4497], ["As", "6c", 0, 0, 0.2577]], "relaxed_in": "r²SCAN", "starting_structure": "a calculated one, made by putting other elements into a structure from the Materials Project or the Crystallography Open Database and relaxing it with the learned potential PET-OMat"}, "values": {"electronic_permittivity": 9.45, "refractive_index": 3.07, "principal_refractive_indices": [3.06, 3.06, 3.102], "birefringence": 0.042, "reflectance_below_the_gap": 0.259, "electronic_polarisability_Å3_per_formula_unit": 20.5, "electronic_permittivity_tensor": [[9.36, 0, 0], [0, 9.36, 0], [0, 0, 9.62]], "born_charges_e": [{"site": "Ca", "mean": 2.49, "tensor": [[2.13, 0, 0], [0, 2.13, 0], [0, 0, 3.21]]}, {"site": "Al", "mean": 1.74, "tensor": [[2.05, 0, 0], [0, 2.05, 0], [0, 0, 1.12]]}, {"site": "As", "mean": -2.99, "tensor": [[-3.12, 0, 0], [0, -3.12, 0], [0, 0, -2.73]]}]}, "ground_state": {"method": "r²SCAN", "program": "dft", "energy_above_hull_meV_per_atom": 34, "magnetic_order": "none"}, "notes_on_the_results": {"notes": ["Those differ slightly, which adds to the error of any difference between the runs, and can by itself fail a check.", "The field's k-mesh was a little too coarse. So HSE06's response is corrected by two thirds of the change that r²SCAN shows from that mesh to a converged one, since HSE06's electronic permittivity changed by about that share in our tests. Uncorrected, the mean electronic permittivity is 9.18.", "Where the gap without exact exchange is narrow or closed, as it is here, HSE06's electronic permittivity can be far off.", "The remaining notes are on the crystal's structure and ground state.", "In r²SCAN, a gap as narrow as this crystal's is often half the real one, or less."]}, "run_times": {"this_property": ["HSE06 single point (5 atoms, 100 k-points): 13 s on 16 vCPUs (Intel Xeon).", "HSE06 DFPT permittivity and Born charges with their ground state (5 atoms, 100 k-points): 7.9 min on 16 vCPUs (Intel Xeon).", "r²SCAN DFPT permittivity and Born charges with their ground state (5 atoms, 100 k-points): 98 s on 4 vCPUs (Intel Xeon).", "r²SCAN DFPT permittivity and Born charges with their ground state (5 atoms, 242 k-points, 675-point k-mesh for the density and further k-points of its own for the field's response): 20 s on 16 vCPUs (AMD EPYC).", "Together these used 2.4 vCPU-hours."]}}